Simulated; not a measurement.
{"property": "core-level binding energies and their shifts (XPS)", "surface": "bare CoSi₂(111), ending in a Si–Co–Si trilayer", "species": "SiH3(NSi2H6) (trisilylamine), adsorbed whole. Its N is bonded to 1 Si of the surface.", "structure_from": "r²SCAN+rVV10 in our DFT code relaxed it, after a search with a learned potential. It's the lowest structure found in which the adsorbate stays whole, but the search also met a lower product of a reaction. In that functional it lies at -0.60 eV from the clean slab and the free adsorbate.", "series": ["Core levels after adsorption of the monoaminosilanes on bare CoSi₂(111), ending in a Si–Co–Si trilayer, changing the amino group", "Core levels after adsorption of SiH3(NSi2H6) on bare silicides and aluminides, changing the compound"], "slab": "The slab was cut from the bulk crystal, with 3 Si–Co–Si trilayers. The lowest is held at the bulk's places. Here its cell has 57 Si, 27 Co, 9 H and N in all, on 1.10 nm², which makes 0.91 of the added species per nm².", "definition": "A binding energy is the energy that takes one electron out of that atom's core shell, with the other electrons relaxed and the nuclei held, as in the main line of an X-ray photoelectron spectrum (XPS). It counts from the Fermi level. For a shift from a gas, the clean face's work function is added. A shift is this line less the other, so that a positive one is a higher binding energy. Its initial-state part is the change in the depth of the shell's Kohn–Sham level without a hole, and its final-state part is the rest, which is negative where the hole is better screened. Satellites, multiplets and vibrations are left out.", "method": "Plane-wave PAW DFT in VASP 6.6.1, in r²SCAN, RPBE and PBEsol, all on that one structure, with a cutoff of 450 eV, real-space projectors, Gaussian smearing of 0.15 eV, a shifted 3×3 mesh, and the Coulomb kernel cut off across the vacuum. The PAW files are Si_GW, Co, H and N_GW. Each energy is the difference of two self-consistent total energies, with and without the hole (ΔSCF). The hole is spherical and has no spin, and the rest of the core is frozen. The runs have no spin. The electron goes to the Fermi level. Our own classical correction, for a charge and its mirror image with the calculated dipole, takes out the repulsion of the hole's periodic images. Charges are Bader's, from critic2, and count the hole's own. They're only a rough guide to a shift, since a hole makes its atom's basin swell, and the border between two atoms of one element moves easily. So a species' gain of Bader electrons overstates what the hole draws from the slab, most of all where its atom is bonded to the surface. A bond here is a distance within about 0.4 Å of the sum of two covalent radii.", "scale": "The calculation gives only differences, so each functional is made to match one measured line of each element, which no shift depends on: Si 2p3/2 at 107.1 eV in SiH4 gas (our estimate from the 107.3 eV that Ozaki et al., 2016 give for Si 2p, which we take for the doublet's centre); N 1s at 405.52 eV in NH3 gas (as given by Jana and Herbert, 2023); Co 2p3/2 at 778.06 eV from the Fermi level in CoTe₂ (as given by Shelke et al., 2025).", "known_errors": "Our lab check was on faces of metals, clean and with atoms or small molecules. r²SCAN missed 19 measured shifts of the substrate's own top atoms by 0.07 eV on average, or 20% of their mean size (RPBE by 0.06 eV and PBEsol by 0.06 eV), and by 0.1 at most, and had the right sign in 15 of the 15 of 0.2 eV or more. It missed 34 binding energies by 0.20 eV on average, or 0.05% (RPBE by 0.26 eV and PBEsol by 0.27 eV), and by 0.7 at most. In a change of those from one species or surface to another it missed by 0.29 eV, or 23% of the changes' mean size. That met our own marks. It had no case like this one, with such a species on this sort of substrate, so these values' errors may be larger. The scale of Co is set in a metallic crystal, and carries over to other materials less well. On such scales r²SCAN's binding energies of gases were off from measurements by -0.1 to +0.1 eV for Sn, -1.2 to -0.3 eV for Ti, -1.1 to -0.3 eV for Cr, +0.3 to +0.4 eV for Fe and +0.2 to +0.9 eV for Co (at most 0.3%), and no other element was tested. A distance between such a line and another element's has that error too, and shifts between like compounds should be surer. On the molecules by which we chose the PAW files, r²SCAN's shifts differed on average from those of all-electron PySCF, whose whole core relaxes, by 0.18 eV for Si (7%; 6 molecules; 0.11 eV in the final-state part alone), 0.04 eV for N (1%; 8 molecules; 0.02 eV in the final-state part alone) and 0.04 eV for Co (5%; 2 molecules; 0.17 eV in the final-state part alone). In tests on Al, Cu or Ru, a line moved by 0.02 eV on average and 0.07 at most with the holes twice as far apart, at the same coverage (6 holes, in PBEsol); by 0.01 eV on average and 0.02 at most with a finer k-mesh (6 holes, in PBEsol); by 0.04 eV on average and 0.14 at most with a cutoff of 600 eV and exact projectors (6 holes, in r²SCAN). At the top of a tall species the holes' distance moved one by 0.11 eV. No thicker slab of a metal was tested. No shift of a surface species from a free molecule was checked against measurements, and such a one also has the error of the face's vacuum level. The lines are for this coverage, and include the field of the species in the other cells. In three PBEsol tests outside metals, a quarter of the coverage moved a line by 0.14 to 0.37 eV, or 14 to 27% of the species' change to the vacuum level. A line also depends on its structure: bonds 0.02 Å shorter moved one molecule's Hf 4f by 0.22 eV.", "substrate": {"about": "Its own lines are of a hole in a supercell of 81 atoms of the bulk crystal, at the slab's calculated lattice. The scales' crystals have lattices of their own, so even a pure metal's line can differ a little from the one that sets its scale.", "binding_energy_eV": {"Co 2p3/2": {"r²SCAN": 778.54, "RPBE": 778.61, "PBEsol": 778.59}, "Si 2p3/2": {"r²SCAN": 99.39, "RPBE": 99.5, "PBEsol": 99.58}}, "clean_face's_work_function_eV": {"r²SCAN": 5.29, "RPBE": 5.06, "PBEsol": 5.2}, "work_function_with_the_species_in_r²SCAN_eV": 4.28}, "lines": [{"line": "Si 2p3/2", "atom": "Si1", "which_is": "Si in SiH3(NSi2H6), bonded to 3 H and N", "atoms_like_it_with_itself": 3, "bond_lengths_ang": {"H": [1.47, 1.48, 1.49], "N": [1.82]}, "height_over_the_clean_face's_outermost_heavy_atom_ang": 2.9, "binding_energy_eV": {"r²SCAN": 101.16, "RPBE": 101.14, "PBEsol": 101.06}, "shifts": [{"from": "the substrate's own line", "eV": {"r²SCAN": 1.77, "RPBE": 1.64, "PBEsol": 1.48}, "initial-state_part_in_r²SCAN_eV": 0.38, "final-state_part_in_r²SCAN_eV": 1.39}, {"from": "free SiH3(NSi2H6)'s Si bonded to 3 H and N", "eV": {"r²SCAN": -0.71, "RPBE": -0.89, "PBEsol": -0.85}, "initial-state_part_in_r²SCAN_eV": 1.49, "final-state_part_in_r²SCAN_eV": -2.2}], "in_r²SCAN": {"bader_charge_without_and_with_the_hole_e": [2.68, 1.79], "species'_gain_of_bader_electrons_with_the_hole": 0.54, "correction_for_the_hole's_images_already_included_eV": -0.04}}, {"line": "N 1s", "atom": "N2", "which_is": "N in SiH3(NSi2H6), bonded to 3 Si, and to Si of the surface", "atoms_like_it_with_itself": 1, "bond_lengths_ang": {"Si": [1.82, 1.82, 1.82], "surface Si": [2.04]}, "height_over_the_clean_face's_outermost_heavy_atom_ang": 2.2, "binding_energy_eV": {"r²SCAN": 398.65, "RPBE": 398.62, "PBEsol": 398.74}, "shifts": [{"from": "free SiH3(NSi2H6)'s N bonded to 3 Si", "eV": {"r²SCAN": 0.08, "RPBE": -0.12, "PBEsol": -0.07}, "initial-state_part_in_r²SCAN_eV": 2.68, "final-state_part_in_r²SCAN_eV": -2.6}], "in_r²SCAN": {"bader_charge_without_and_with_the_hole_e": [-2.34, -1.82], "species'_gain_of_bader_electrons_with_the_hole": 0.47, "correction_for_the_hole's_images_already_included_eV": -0.03}}, {"line": "Si 2p3/2", "atom": "Si3", "which_is": "surface Si bonded to 3 Co, and to N of the species", "atoms_like_it_with_itself": 1, "bond_lengths_ang": {"Co": [2.29, 2.3, 2.3], "species N": [2.04]}, "height_over_the_clean_face's_outermost_heavy_atom_ang": 0.2, "binding_energy_eV": {"r²SCAN": 99.42, "RPBE": 99.52, "PBEsol": 99.62}, "shifts": [{"from": "the substrate's own line", "eV": {"r²SCAN": 0.03, "RPBE": 0.02, "PBEsol": 0.04}, "initial-state_part_in_r²SCAN_eV": 0.18, "final-state_part_in_r²SCAN_eV": -0.15}], "in_r²SCAN": {"bader_charge_without_and_with_the_hole_e": [0.81, -0.01], "correction_for_the_hole's_images_already_included_eV": 0.0}}], "agreement_of_the_functionals": {"shifts_whose_sign_they_agree_on": 2, "shifts_whose_sign_they_disagree_on": 0, "other_shifts_within_0.1_eV_of_zero_in_one_or_more": 2, "their_mean_span": "0.17 eV, or 26% of the shifts' mean size"}, "clean_face's_top_atoms'_binding_energies_in_r²SCAN_eV": ["Si bonded to 3 Co and 3 Si, 0.0 Å deep: 98.54", "Si bonded to 4 Co and 3 Si, 1.4 Å deep: 99.23", "Si bonded to 4 Co, 2.9 Å deep: 99.33"], "structure": {"about": "In Å, with z along the outward normal. The atoms with lines are numbered, and the rest of the species and the slab's nearest atoms follow.", "cell_ang": [[11.259, 0.0, 0.0], [-5.629, 9.75, 0.0], [0.0, 0.0, 22.0]], "atoms": ["Si1 0.00 0.00 0.00", "N2 -1.06 1.31 -0.68", "Si3 -1.07 1.31 -2.72", "Si -2.73 1.04 0.00", "H -3.44 2.33 0.01", "H -2.49 0.59 1.40", "H -3.39 -0.04 -0.76", "Si -0.46 2.88 0.00", "H -0.77 -1.26 0.01", "H 1.26 -0.03 -0.77", "H 0.27 0.43 1.40", "H -0.97 2.90 1.40", "H 1.01 2.85 0.00", "H -1.06 3.98 -0.77", "Co -2.92 2.38 -3.53", "Co -1.06 -0.84 -3.53", "Co 0.79 2.38 -3.53", "Si -1.06 3.47 -4.30", "Si -2.93 0.22 -4.30", "Si 0.81 0.22 -4.30", "Si -2.95 4.55 -2.90", "Si 2.69 1.31 -2.90", "Si -2.94 -1.95 -2.90", "Si 0.81 -1.95 -2.92", "Si 0.82 4.56 -2.92", "Si -4.83 1.31 -2.92", "Co 2.69 -0.86 -3.57", "Co -1.06 5.64 -3.57", "Co -4.82 -0.86 -3.57"]}, "run_times": ["the ground state of a slab in VASP, in PBEsol and then RPBE and then r²SCAN (94 atoms): 1,256 s on 16 vCPUs (Intel Xeon).", "a core hole of a slab in VASP, in PBEsol and then RPBE and then r²SCAN, 3 runs (94 atoms): 1,244 to 1,800 s each on 16 vCPUs (AMD EPYC, Intel Xeon)."]}